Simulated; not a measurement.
{"formula": "Sc8In", "space_group": "I4/mmm", "property": "magnetic ground state among collinear orders", "method": {"name": "r²SCAN", "program": "dft", "known_error": "On metals with no moment on V to Ni or in an f shell in our tests, it told rightly whether a magnet has a net moment or is an antiferromagnet in 4 of 7, gave moments to 7 of 18 that have no magnetic order, and made weak magnets' moments several times too large. Its competing phases and elements may have used any of our builds. Put on one zero, their energies agreed within 0.13 meV per atom in nine of ten, but about one magnetic run in fifty ended in another state."}, "notes": ["The moments are spins alone, and a site's is that within a sphere whose radius is about 0.4 of its atom's shortest bond.", "A label such as Sc1 counts that element's sites, in the structure's order."], "caution": "Some of these results are doubtful; see the notes after them.", "structure": {"cell": {"a": 9.921, "c": 4.461}, "sites": [["Sc", "8h", 0.338, 0.338, 0], ["Sc", "8i", 0.3333, 0, 0], ["In", "2a", 0, 0, 0]], "relaxed_in": "r²SCAN", "starting_structure": "a calculated one from the Alexandria database"}, "values": {"magnetic_order": "antiferromagnetic", "kind_of_order_is_decided_in_this_method": false, "net_moment_μB_per_formula_unit": 0.0, "site_moments_μB": {"Sc1": [0.41, -0.41], "Sc2": [0.31, -0.31]}, "list_of_orders": [{"order": "parallel spins (0.5 μB on Sc)", "energy_meV_per_magnetic_atom": 0}, {"order": "spins opposed in none of the Sc1–Sc1 pairs at 3.19 Å, none of the Sc1–Sc2 pairs at 3.25 Å, all of the Sc2–Sc2 pairs at 3.27 Å, none at 3.30 Å, none at 4.58 Å and none at 4.61 Å", "energy_meV_per_magnetic_atom": 0.3}, {"order": "parallel spins (0.4 μB on only half of the Sc)", "energy_meV_per_magnetic_atom": 1.4}, {"order": "the ground state's order (spins opposed in none of the Sc1–Sc1 pairs at 3.19 Å, half of the Sc1–Sc2 pairs at 3.25 Å, half of the Sc2–Sc2 pairs at 3.27 Å, none at 3.30 Å, all at 4.58 Å and none at 4.61 Å)", "energy_meV_per_magnetic_atom": 1.9}, {"order": "spins opposed in all of the Sc1–Sc1 pairs at 3.19 Å (0.3 μB on only half of the Sc)", "energy_meV_per_magnetic_atom": 12.3}]}, "ground_state": {"method": "r²SCAN", "program": "dft", "energy_above_hull_meV_per_atom": 73}, "notes_on_the_results": {"notes": ["By their coarse meshes of k-points, the list's energies can be several meV off.", "The magnetic order is undecided, since the lowest states are too close to rank with confidence. One of them has a net moment of 2.5 μB per formula unit, and the values are for another. Spins are parallel out to 3.21 Å, and opposed in half of the Sc1–Sc2 pairs at 3.23 Å and in half of the Sc2–Sc2 pairs at 3.23 Å. The spins form (001) layers 2.2 Å apart, two up and two down. DFT often gives a metal weak moments that the real one lacks, so this one's may not be real.", "This is the lowest state found from 32 collinear starts. The list's distances and energies, per Sc, are from rougher runs with fewer k-points, on the structure relaxed from parallel spins. With the two compared states relaxed and with the full k-points, this state lies 3.2 meV per Sc below parallel spins. The list leaves out further states, from +5.1 up.", "In its magnetic order, a distortion shifts atoms by up to 0.03 Å, which is averaged out in the structure that is given."]}}